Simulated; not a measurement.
{"formula": "ThNBr", "space_group": "P4/nmm", "property": "point defect", "of": {"defect": "S on N's site"}, "method": {"name": "HSE06 supercell at one k-point, with the atoms held where r²SCAN+rVV10 left them after a search in PBEsol, and corrected for its size", "program": "VASP 6.6.1, with our DFT code for the band gap and the permittivities, and pydefect 0.10.1 for the correction"}, "notes": ["Charges from +1 to −1 were calculated, in a supercell of 48 atoms whose images lie 11.2 Å apart. There, at one mean-value k-point, away from Γ, VASP relaxed seven defect structures with PBEsol, and then, with r²SCAN+rVV10, the best at each charge that the defect held. A relaxation stops, often at its first step in the second functional, once it is predicted to gain under 4 meV more in the first or 8 meV in the second, and that gain is counted. One that runs out of steps may have up to 50 meV left. The size correction (after Kumagai and Oba) uses a static permittivity of 11 to 25 by axis.", "Only the nearest neighbours are listed, so longer bonds may be left out.", "The remaining notes are on the crystal's structure and ground state.", "The gap in r²SCAN+rVV10 is typically 20 to 30% too narrow, by our tests."], "caution": "Some of these results are doubtful; see the notes after them.", "values": {"host_band_gap_eV": 3.63, "stable_charges": [1, 0], "transition_levels": [{"charges": "+1/0", "above_valence_band_eV": 3.6, "below_conduction_band_eV": 0.03, "kind": "shallow donor"}]}, "structure": {"origin_choice": 2, "cell": {"a": 4.093, "c": 7.585}, "sites": [["Th", "2c", 0.25, 0.25, 0.1514], ["N", "2a", 0.75, 0.25, 0], ["Br", "2c", 0.25, 0.25, 0.6334]], "relaxed_in": "r²SCAN+rVV10", "starting_structure": "a calculated one from the Materials Project"}, "ground_state": {"method": "r²SCAN+rVV10", "program": "our DFT code", "energy_above_hull_meV_per_atom": 0, "magnetic_order": "none"}, "notes_on_the_results": {"notes": ["VASP then ran HSE06 on two of the defect's structures and on the perfect cell, with the atoms held. Those are the states that were stable in r²SCAN or might become so, and the hybrid hasn't tested any other charge. The valence-band top is the perfect cell's highest level, moved by r²SCAN's step from its k-point to the true top, and the gap of 3.6 eV is HSE06's by our DFT code. These values leave out spin–orbit coupling, which hardly changes the ground state's gap.", "As the Fermi level rises through the gap, the defect's charge goes from +1 to 0. (+1/0) is shallow: no deeper state of its electron was found, and a hydrogen-like model with a calculated band mass of 0.67 free-electron masses binds it by roughly 0.025 eV. No negative state was found to be stable in the gap.", "Counting from the valence-band top, the study from r²SCAN+rVV10's energies, in the same gap, has (+1/0) shallow, about 0.025 eV from the conduction-band bottom by a hydrogen-like model.", "At a charge of +1, it has 4 Th at 2.61 Å and 4 N at 2.91 Å, where N had 4 Th at 2.35 Å and 4 N at 2.89 Å.", "In HSE06 some of the charge is in a band at a charge of 0, so that state is left out.", "Much of the conduction-band bottom lies on Th, whose 5f levels r²SCAN+rVV10 misplaces, so the defect's levels are less sure than usual. At a charge of −1 the extra electrons spread widely from each of the search's usual starting structures that settled in PBEsol, whose conduction band lies too low. So two distorted starting structures were relaxed again at a k-point where that band lies 0.34 eV higher. None gave a settled structure with those electrons localised in the gap. A DX centre isn't ruled out.", "These further numbers aren't settled. A state at a charge of 0 isn't counted, since some of the charge is in a band. If it is counted, then by HSE06's own states, at +1 and 0, (+1/0) lies 0.10 eV inside the conduction band. The energy of so spread an electron depends on the cell. At its one k-point, the perfect crystal's lowest empty level lies 0.49 eV above the conduction-band bottom, and the electron gains up to 0.13 eV by exchange with itself.", "A shallow level's depth isn't the hybrid's own, since the model takes its mass and permittivity from the study in r²SCAN. HSE06 often makes so wide a gap too narrow, by a few tenths of an eV or, in the widest, by over 2 eV, so levels may lie further from one edge or both than is given, and one just inside the true gap may be missed.", "The remaining notes are on the crystal's structure and ground state.", "The crystal's strongest bonds, judged by their lengths, formed layers before its relaxation, and now form a three-dimensional network."], "on_the_method": {"known_error": "Twenty donors' levels were 0.13 eV from measured ones on average, but the eight deeper than 0.1 eV were 0.3 off and the worst 1.2."}}, "run_times": {"this_property": ["Our DFT code, r²SCAN single point, 2 runs (6 atoms): 5 s (64 k-points) and 7 s (294 k-points) on 4 vCPUs (AMD EPYC).", "Our DFT code, r²SCAN single point with band energies, 2 runs (6 atoms, 64 k-points): 6 s (bands at 10 k-points) and 8 s (bands at 67 k-points) on 4 vCPUs (AMD EPYC).", "Our DFT code, HSE06 single point with band energies (6 atoms, 64 k-points, bands at 1 k-point): 24 s on 16 vCPUs (AMD EPYC).", "Our DFT code, r²SCAN single point with band energies (6 atoms, 144 k-points, bands at 4 k-points): 8 s on 4 vCPUs (AMD EPYC).", "Our DFT code, r²SCAN DFPT Γ-point phonons, permittivity and Born charges with their ground state (6 atoms, 64 k-points, further k-points of its own for the field's response): 33 s on 4 vCPUs (AMD EPYC).", "pydefect, finite-size charge corrections, 8 runs: 2 to 3 s each on 4 vCPUs (AMD EPYC), summing to 18 s.", "Its runs, timed or not, include those on the perfect crystal, and the semilocal search for the defect's structures."]}}